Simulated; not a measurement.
{"material": "In on 6H-SiC(0001)", "family": "contacts to silicon carbide", "design": {"semiconductor": "6H-SiC", "face": "(0001)", "contact": "In"}, "name": "In on 6H-SiC(0001)", "semiconductor": "6H-SiC", "semiconductor_face": "(0001)", "contact": "In", "contact_structure": "body-centred tetragonal", "contact_space_group": "I4/mmm", "spin": "none, so any magnetic order is left out", "terminating_element": null, "segregated_element": null, "method": "Periodic cells of alternating semiconductor and contact, each with two interfaces and its own orientation of the contact, which takes the strain. The learned potential PET-MAD chose each cell's endings and arrangement. Our DFT code then relaxed all but the semiconductor's middle in r²SCAN (PAW, 480 eV). A barrier joins r²SCAN's Fermi level to the bulk's HSE06 band edges through the electrostatic potential in that middle, with spin–orbit coupling in the valence edge. It is the named face's, and the interface energy is the mean of that face's and the opposite one's. The interface energy is against the bulk semiconductor and the strained contact, whose strain energy is the learned potential's, at the chemical potentials given, which are in the middle of any range that is left free, and against the pure element for any added atoms. That with no reservoir has each cell at the potentials that favour it least, of those that the two crystals allow. A relaxation has settled once its forces are under 0.12 eV/Å and the next step promises under 0.03 eV, or once they are under 0.35 eV/Å and two steps have gained under 0.03 eV.", "check_against_measurements": {"summary": "This method failed its comparison with measurements on such contacts. Against 8 published barriers of cleanly laid or reacted contacts on bare 6H-SiC, it was 0.39 eV off (root mean square), and 0.18 eV too high on average. Seven more, on oxygen-covered 3C-SiC, were 0.71 eV too low. Over all 15, the difference between two contacts was 0.51 eV off, which is worse than the 0.41 eV of predicting none, and had the right sign in only 12 of 23 pairs that differ by 0.2 eV or more. Most compounds, and interface energies, are unchecked. The calculated gaps are 0.11 to 0.14 eV under the measured ones in Hara's thesis (Kyoto University). So these values are this method's, and aren't known to be a real contact's.", "properties": {}}, "notes": ["on this polar face the barrier is rough, as the potential's slope in the semiconductor's middle is followed in a straight line to the face", "every interface is clean and at 0 K; the search lets the outer 3 to 4 Å of each crystal mix, which for a reactive metal can take up most or all of the contact, as that may be only 11 Å thick", "the search is short and can miss the lowest arrangement, and the barriers have no image lowering or band bending", "the k-mesh is shifted to leave out the zone's centre, so states at a band's very edge aren't sampled; a negative barrier means that the Fermi level lies in the band, and its size is rough", "VASP supplied the band edges' small steps from the k-mesh to the true extrema, and the spin–orbit shift", "the search could add or remove outer atoms, so the element that meets the contact needn't be the one that usually ends this face"], "caution": "Some of these results are doubtful; see the notes after them.", "electron_barrier_eV": 0.91, "hole_barrier_eV": 2.0, "hse06_band_gap_eV": 2.91, "interface_energy_J_per_m2": 1.49, "interface_energy_with_no_reservoir_J_per_m2": 1.49, "values_are": "means over the cells", "cells_without_a_result": 0, "barrier_standard_error_eV": 0.14, "barrier_standard_error_is": "from the 0.27 eV by which such a contact's cells usually scatter", "chemical_potentials_against_the_elements_eV": {"Si": -0.36, "C": -0.36, "In": 0.0}, "cells": [{"contact_face": "(100)", "contact_strains_percent": [6.5, -5.1], "area_angstrom2": 32.8, "formula": "C36In16Si36", "electron_barrier_eV": 0.99, "hole_barrier_eV": 1.91, "interface_energy_J_per_m2": 1.43, "rough_electron_barrier_at_the_opposite_face_eV": 2.25, "k_mesh": [6, 6, 1], "largest_force_eV_per_angstrom": 0.066, "relaxation_settled": true, "thickest_mixed_layer_angstrom": 0.0, "contact_atoms": 16, "contact_atoms_over_3.6_angstrom_from_the_semiconductors": 8, "structure_from_the_learned_potential": {"lattice_angstrom": [[6.153, 0.0, 0.0], [-3.077, 5.329, 0.0], [2.978, -1.753, 34.915]], "species": ["In", "In", "In", "In", "In", "In", "C", "C", "C", "C", "Si", "Si", "Si", "Si", "C", "C", "C", "C", "Si", "Si", "Si", "Si", "C", "C", "C", "C", "Si", "Si", "Si", "Si", "C", "C", "C", "C", "Si", "Si", "Si", "Si", "C", "C", "C", "C", "Si", "Si", "Si", "Si", "C", "C", "C", "C", "Si", "Si", "Si", "Si", "C", "C", "C", "C", "Si", "Si", "Si", "Si", "C", "C", "C", "C", "Si", "Si", "Si", "Si", "C", "C", "C", "C", "Si", "Si", "Si", "Si", "In", "In", "In", "In", "In", "In", "In", "In", "In", "In"], "cartesian_positions_angstrom": [[1.558, 0.88, -15.721], [0.02, 3.545, -15.722], [1.54, 0.882, -12.627], [0.002, 3.547, -12.628], [3.079, 3.547, -12.628], [4.617, 0.882, -12.628], [1.536, 0.886, -10.347], [4.613, 0.887, -10.347], [3.075, 3.551, -10.347], [-0.002, 3.551, -10.347], [-0.002, 1.774, -9.788], [3.075, 1.774, -9.789], [-1.54, 4.439, -9.789], [1.536, 4.439, -9.789], [-1.539, 4.441, -7.868], [3.076, 1.776, -7.868], [1.538, 4.44, -7.868], [-0.0, 1.776, -7.867], [-1.539, 2.664, -7.25], [3.076, -0.001, -7.25], [-0.001, -0.001, -7.249], [1.538, 2.664, -7.25], [-0.001, -0.0, -5.341], [4.614, 2.664, -5.342], [3.076, -0.0, -5.342], [1.537, 2.664, -5.342], [1.538, 4.44, -4.728], [3.076, 1.776, -4.728], [-1.539, 4.44, -4.728], [-0.0, 1.776, -4.728], [1.538, 4.441, -2.831], [3.077, 1.776, -2.831], [-1.538, 4.441, -2.831], [0.0, 1.776, -2.831], [0.0, 3.553, -2.204], [1.538, 0.888, -2.204], [3.077, 3.553, -2.204], [4.615, 0.888, -2.204], [0.0, 3.553, -0.317], [1.538, 0.888, -0.317], [3.077, 3.553, -0.317], [4.615, 0.888, -0.317], [0.0, 0.0, 0.314], [4.615, 2.664, 0.314], [3.077, 0.0, 0.314], [1.538, 2.664, 0.314], [0.0, 0.0, 2.206], [4.615, 2.664, 2.206], [3.077, 0.0, 2.206], [1.538, 2.664, 2.206], [0.0, 3.553, 2.831], [1.538, 0.888, 2.831], [3.077, 3.553, 2.831], [4.615, 0.888, 2.831], [0.0, 3.552, 4.723], [1.539, 0.888, 4.723], [3.078, 3.553, 4.723], [4.615, 0.888, 4.723], [1.539, 4.44, 5.346], [3.077, 1.776, 5.347], [-1.538, 4.441, 5.347], [0.0, 1.776, 5.346], [3.077, 1.777, 7.241], [1.538, 4.441, 7.24], [0.0, 1.777, 7.24], [-1.538, 4.441, 7.24], [1.538, 2.665, 7.868], [0.0, 5.33, 7.868], [-1.538, 2.665, 7.868], [-3.076, 5.33, 7.868], [-0.0, 5.331, 9.766], [1.538, 2.667, 9.766], [-1.539, 2.666, 9.766], [-3.078, 5.331, 9.766], [3.076, 1.779, 10.4], [1.538, 4.444, 10.4], [-1.539, 4.443, 10.399], [-0.0, 1.779, 10.4], [3.085, 1.769, 13.097], [1.547, 4.434, 13.097], [-1.53, 4.434, 13.097], [0.008, 1.769, 13.097], [1.544, 4.439, 16.115], [3.082, 1.774, 16.115], [-1.533, 4.439, 16.115], [0.006, 1.774, 16.115], [-1.617, 4.456, 19.192], [-0.078, 1.792, 19.192]]}, "structure_relaxed_in_r2scan": {"lattice_angstrom": [[6.153, 0.0, 0.0], [-3.077, 5.329, 0.0], [2.997, -1.757, 34.742]], "species": ["In", "In", "In", "In", "In", "In", "C", "C", "C", "C", "Si", "Si", "Si", "Si", "C", "C", "C", "C", "Si", "Si", "Si", "Si", "C", "C", "C", "C", "Si", "Si", "Si", "Si", "C", "C", "C", "C", "Si", "Si", "Si", "Si", "C", "C", "C", "C", "Si", "Si", "Si", "Si", "C", "C", "C", "C", "Si", "Si", "Si", "Si", "C", "C", "C", "C", "Si", "Si", "Si", "Si", "C", "C", "C", "C", "Si", "Si", "Si", "Si", "C", "C", "C", "C", "Si", "Si", "Si", "Si", "In", "In", "In", "In", "In", "In", "In", "In", "In", "In"], "cartesian_positions_angstrom": [[1.562, 0.877, -15.628], [0.024, 3.542, -15.628], [1.539, 0.886, -12.601], [0.001, 3.551, -12.601], [3.077, 3.551, -12.595], [4.616, 0.886, -12.595], [1.538, 0.888, -10.348], [4.615, 0.888, -10.346], [3.077, 3.552, -10.346], [-0.0, 3.552, -10.348], [0.0, 1.776, -9.78], [3.076, 1.776, -9.78], [-1.538, 4.441, -9.781], [1.538, 4.44, -9.78], [-1.538, 4.44, -7.872], [3.077, 1.775, -7.871], [1.539, 4.44, -7.871], [0.0, 1.775, -7.871], [-1.538, 2.664, -7.248], [3.077, -0.001, -7.248], [0.0, -0.001, -7.248], [1.539, 2.664, -7.249], [-0.0, -0.0, -5.346], [4.615, 2.664, -5.346], [3.077, -0.0, -5.345], [1.538, 2.664, -5.347], [1.538, 4.44, -4.726], [3.076, 1.776, -4.726], [-1.538, 4.44, -4.726], [0.0, 1.776, -4.726], [1.538, 4.441, -2.831], [3.077, 1.776, -2.831], [-1.538, 4.441, -2.831], [0.0, 1.776, -2.831], [0.0, 3.553, -2.204], [1.538, 0.888, -2.204], [3.077, 3.553, -2.204], [4.615, 0.888, -2.204], [0.0, 3.553, -0.317], [1.538, 0.888, -0.317], [3.077, 3.553, -0.317], [4.615, 0.888, -0.317], [0.0, 0.0, 0.314], [4.615, 2.664, 0.314], [3.077, 0.0, 0.314], [1.538, 2.664, 0.314], [0.0, 0.0, 2.206], [4.615, 2.664, 2.206], [3.077, 0.0, 2.206], [1.538, 2.664, 2.206], [0.0, 3.553, 2.831], [1.538, 0.888, 2.831], [3.077, 3.553, 2.831], [4.615, 0.888, 2.831], [-0.0, 3.553, 4.728], [1.538, 0.889, 4.728], [3.077, 3.553, 4.728], [4.615, 0.889, 4.728], [1.538, 4.441, 5.349], [3.076, 1.777, 5.349], [-1.538, 4.441, 5.349], [-0.0, 1.777, 5.349], [3.077, 1.777, 7.248], [1.538, 4.441, 7.249], [-0.0, 1.777, 7.249], [-1.538, 4.441, 7.248], [1.538, 2.665, 7.873], [-0.0, 5.33, 7.873], [-1.539, 2.665, 7.873], [-3.077, 5.329, 7.873], [-0.001, 5.331, 9.785], [1.537, 2.666, 9.785], [-1.539, 2.666, 9.785], [-3.077, 5.331, 9.786], [3.076, 1.778, 10.404], [1.537, 4.443, 10.405], [-1.539, 4.443, 10.406], [-0.001, 1.778, 10.406], [3.076, 1.774, 13.076], [1.538, 4.439, 13.076], [-1.539, 4.439, 13.08], [-0.0, 1.774, 13.08], [1.54, 4.436, 16.023], [3.078, 1.771, 16.023], [-1.537, 4.436, 16.038], [0.001, 1.771, 16.038], [-1.595, 4.45, 19.149], [-0.057, 1.785, 19.149]]}}, {"contact_face": "(101)", "contact_strains_percent": [1.6, -6.0], "area_angstrom2": 73.8, "formula": "C81In42Si81", "electron_barrier_eV": 0.92, "hole_barrier_eV": 1.99, "interface_energy_J_per_m2": 1.51, "rough_electron_barrier_at_the_opposite_face_eV": 2.18, "k_mesh": [4, 4, 1], "largest_force_eV_per_angstrom": 0.099, "relaxation_settled": true, "thickest_mixed_layer_angstrom": 0.0, "contact_atoms": 42, "contact_atoms_over_3.6_angstrom_from_the_semiconductors": 24, "structure_from_the_learned_potential": {"lattice_angstrom": [[-1.538, 7.993, 0.0], [-9.23, 0.0, 0.0], [3.881, -2.477, 37.318]], "species": ["In", "In", "In", "In", "In", "In", "In", "In", "In", "In", "In", "In", "In", "In", "In", "In", "In", "C", "C", "C", "C", "C", "C", "C", "C", "C", "Si", "Si", "Si", "Si", "Si", "Si", "Si", "Si", "Si", "C", "C", "C", "C", "C", "C", "C", "C", "C", "Si", "Si", "Si", "Si", "Si", "Si", "Si", "Si", "Si", "C", "C", "C", "C", "C", "C", "C", "C", "C", "Si", "Si", "Si", "Si", "Si", "Si", "Si", "Si", "Si", "C", "C", "C", "C", "C", "C", "C", "C", "C", "Si", "Si", "Si", "Si", "Si", "Si", "Si", "Si", "Si", "C", "C", "C", "C", "C", "C", "C", "C", "C", "Si", "Si", "Si", "Si", "Si", "Si", "Si", "Si", "Si", "C", "C", "C", "C", "C", "C", "C", "C", "C", "Si", "Si", "Si", "Si", "Si", "Si", "Si", "Si", "Si", "C", "C", "C", "C", "C", "C", "C", "C", "C", "Si", "Si", "Si", "Si", "Si", "Si", "Si", "Si", "Si", "C", "C", "C", "C", "C", "C", "C", "C", "C", "Si", "Si", "Si", "Si", "Si", "Si", "Si", "Si", "Si", "C", "C", "C", "C", "C", "C", "C", "C", "C", "Si", "Si", "Si", "Si", "Si", "Si", "Si", "Si", "Si", "In", "In", "In", "In", "In", "In", "In", "In", "In", "In", "In", "In", "In", "In", "In", "In", "In", "In", "In", "In", "In", "In", "In", "In", "In"], "cartesian_positions_angstrom": [[-3.074, 3.906, -15.729], [-6.37, 2.999, -15.733], [-3.8, 0.959, -15.694], [-9.048, 4.952, -15.715], [-8.554, 7.971, -15.67], [-5.773, 5.972, -15.671], [-0.429, 1.932, -15.57], [-2.58, 6.924, -15.557], [-6.159, 3.528, -12.645], [-9.231, 3.563, -12.643], [-3.084, 3.565, -12.636], [-1.567, 0.891, -12.636], [-4.622, 6.201, -12.634], [-1.525, 6.216, -12.626], [-7.699, 0.878, -12.629], [-4.619, 0.883, -12.63], [-7.678, 6.21, -12.63], [-6.156, 3.55, -10.355], [-3.079, 3.553, -10.353], [-9.232, 3.552, -10.351], [-4.619, 6.216, -10.347], [-4.615, 0.887, -10.348], [-1.541, 6.218, -10.345], [-1.538, 0.887, -10.347], [-7.693, 0.884, -10.346], [-7.693, 6.216, -10.342], [-4.619, 4.439, -9.791], [-1.541, 4.439, -9.79], [-7.693, 4.438, -9.791], [-6.155, 1.774, -9.789], [-9.231, 1.776, -9.79], [-3.077, 1.776, -9.79], [-3.08, 7.104, -9.789], [-9.231, 7.103, -9.786], [-6.156, 7.104, -9.786], [-1.54, 4.441, -7.869], [-4.617, 4.439, -7.87], [-6.154, 1.775, -7.868], [-3.078, 7.105, -7.868], [-9.231, 1.776, -7.868], [-3.078, 1.776, -7.869], [-7.693, 4.439, -7.869], [-9.232, 7.105, -7.866], [-6.154, 7.104, -7.866], [-3.079, 5.328, -7.249], [-1.54, 2.664, -7.249], [-6.155, 5.327, -7.249], [-4.616, 2.664, -7.248], [-7.692, 2.663, -7.249], [-3.078, -0.0, -7.248], [-9.231, 5.328, -7.249], [-6.154, -0.001, -7.248], [-9.232, -0.0, -7.248], [-7.693, 7.994, -5.342], [-7.694, 2.663, -5.342], [-9.231, 5.328, -5.343], [-4.616, 7.994, -5.342], [-4.616, 2.664, -5.342], [-6.155, 5.328, -5.342], [-0.001, -0.001, -5.342], [-1.539, 2.665, -5.343], [-3.078, 5.328, -5.342], [-9.23, 7.104, -4.728], [-9.231, 1.776, -4.727], [-1.539, 4.44, -4.728], [-6.154, 7.105, -4.728], [-6.154, 1.776, -4.728], [-7.693, 4.44, -4.728], [-3.078, 7.105, -4.728], [-3.077, 1.776, -4.728], [-4.616, 4.441, -4.728], [-9.23, 7.105, -2.831], [-9.23, 1.776, -2.831], [-1.538, 4.441, -2.831], [-6.153, 7.105, -2.831], [-6.153, 1.776, -2.831], [-7.692, 4.441, -2.831], [-3.077, 7.105, -2.831], [-3.077, 1.776, -2.831], [-4.615, 4.441, -2.831], [-1.538, 6.217, -2.204], [-1.538, 0.888, -2.204], [-3.077, 3.553, -2.204], [-7.692, 6.217, -2.204], [-7.692, 0.888, -2.204], [-9.23, 3.553, -2.204], [-4.615, 6.217, -2.204], [-4.615, 0.888, -2.204], [-6.153, 3.553, -2.204], [-1.538, 6.217, -0.317], [-1.538, 0.888, -0.317], [-3.077, 3.553, -0.317], [-7.692, 6.217, -0.317], [-7.692, 0.888, -0.317], [-9.23, 3.553, -0.317], [-4.615, 6.217, -0.317], [-4.615, 0.888, -0.317], [-6.153, 3.553, -0.317], [-7.692, 7.993, 0.314], [-7.692, 2.664, 0.314], [-9.23, 5.329, 0.314], [-4.615, 7.993, 0.314], [-4.615, 2.664, 0.314], [-6.153, 5.329, 0.314], [0.0, 0.0, 0.314], [-1.538, 2.664, 0.314], [-3.077, 5.329, 0.314], [-7.692, 7.993, 2.206], [-7.692, 2.664, 2.206], [-9.23, 5.329, 2.206], [-4.615, 7.993, 2.206], [-4.615, 2.664, 2.206], [-6.153, 5.329, 2.206], [0.0, 0.0, 2.206], [-1.538, 2.664, 2.206], [-3.077, 5.329, 2.206], [-1.538, 6.217, 2.831], [-1.538, 0.888, 2.831], [-3.077, 3.553, 2.831], [-7.692, 6.217, 2.831], [-7.692, 0.888, 2.831], [-9.23, 3.553, 2.831], [-4.615, 6.217, 2.831], [-4.615, 0.888, 2.831], [-6.153, 3.553, 2.831], [-1.538, 6.218, 4.724], [-1.538, 0.889, 4.724], [-3.077, 3.553, 4.723], [-7.692, 6.217, 4.724], [-7.692, 0.89, 4.724], [-9.23, 3.554, 4.723], [-4.615, 6.218, 4.724], [-4.615, 0.889, 4.724], [-6.153, 3.553, 4.723], [-9.23, 7.106, 5.346], [-9.23, 1.778, 5.346], [-1.539, 4.441, 5.347], [-6.154, 7.106, 5.345], [-6.153, 1.777, 5.346], [-7.692, 4.44, 5.346], [-3.077, 7.106, 5.346], [-3.077, 1.778, 5.347], [-4.615, 4.441, 5.346], [-6.153, 7.107, 7.24], [-3.076, 1.778, 7.242], [-6.153, 1.778, 7.242], [-3.077, 7.106, 7.241], [-7.691, 4.442, 7.242], [-9.23, 7.106, 7.24], [-4.616, 4.442, 7.241], [-1.539, 4.442, 7.241], [-9.23, 1.778, 7.242], [-7.691, 7.995, 7.864], [-4.615, 7.996, 7.864], [-10.768, 7.995, 7.864], [-6.154, 5.331, 7.866], [-9.23, 5.33, 7.865], [-3.078, 5.33, 7.866], [-1.538, 2.666, 7.867], [-7.691, 2.665, 7.866], [-4.615, 2.667, 7.867], [-7.693, 7.995, 9.765], [-4.617, 7.998, 9.765], [-6.156, 5.33, 9.767], [-9.234, 5.329, 9.765], [-3.08, 5.33, 9.766], [-10.77, 7.995, 9.766], [-4.616, 2.666, 9.768], [-1.539, 2.667, 9.768], [-7.69, 2.666, 9.768], [-6.154, 7.107, 10.391], [-3.08, 7.107, 10.389], [-9.23, 7.106, 10.39], [-9.23, 1.779, 10.392], [-7.695, 4.444, 10.395], [-4.617, 4.443, 10.401], [-6.152, 1.778, 10.401], [-1.541, 4.444, 10.401], [-3.077, 1.78, 10.403], [-1.534, 4.465, 13.108], [-3.073, 7.104, 13.089], [-3.05, 1.808, 13.11], [-4.601, 4.41, 13.106], [-6.122, 1.736, 13.107], [-9.214, 7.088, 13.09], [-6.123, 7.107, 13.1], [-7.643, 4.417, 13.112], [-9.224, 1.787, 13.105], [-9.087, 0.039, 15.89], [-4.624, 7.084, 15.878], [-7.87, 6.139, 15.868], [-8.498, 3.088, 15.941], [-5.852, 1.162, 16.119], [-1.878, 5.02, 16.121], [-5.146, 4.13, 16.113], [-2.594, 2.049, 16.137], [-9.506, 4.796, 18.857], [-6.894, 2.787, 18.83], [-3.562, 3.765, 18.861], [-0.895, 1.779, 18.832], [-8.98, 7.782, 18.848], [-6.296, 5.757, 18.815], [-4.181, 0.741, 18.828], [-3.037, 6.771, 18.8]]}, "structure_relaxed_in_r2scan": {"lattice_angstrom": [[-1.538, 7.993, 0.0], [-9.23, 0.0, 0.0], [3.93, -2.003, 36.87]], "species": ["In", "In", "In", "In", "In", "In", "In", "In", "In", "In", "In", "In", "In", "In", "In", "In", "In", "C", "C", "C", "C", "C", "C", "C", "C", "C", "Si", "Si", "Si", "Si", "Si", "Si", "Si", "Si", "Si", "C", "C", "C", "C", "C", "C", "C", "C", "C", "Si", "Si", "Si", "Si", "Si", "Si", "Si", "Si", "Si", "C", "C", "C", "C", "C", "C", "C", "C", "C", "Si", "Si", "Si", "Si", "Si", "Si", "Si", "Si", "Si", "C", "C", "C", "C", "C", "C", "C", "C", "C", "Si", "Si", "Si", "Si", "Si", "Si", "Si", "Si", "Si", "C", "C", "C", "C", "C", "C", "C", "C", "C", "Si", "Si", "Si", "Si", "Si", "Si", "Si", "Si", "Si", "C", "C", "C", "C", "C", "C", "C", "C", "C", "Si", "Si", "Si", "Si", "Si", "Si", "Si", "Si", "Si", "C", "C", "C", "C", "C", "C", "C", "C", "C", "Si", "Si", "Si", "Si", "Si", "Si", "Si", "Si", "Si", "C", "C", "C", "C", "C", "C", "C", "C", "C", "Si", "Si", "Si", "Si", "Si", "Si", "Si", "Si", "Si", "C", "C", "C", "C", "C", "C", "C", "C", "C", "Si", "Si", "Si", "Si", "Si", "Si", "Si", "Si", "Si", "In", "In", "In", "In", "In", "In", "In", "In", "In", "In", "In", "In", "In", "In", "In", "In", "In", "In", "In", "In", "In", "In", "In", "In", "In"], "cartesian_positions_angstrom": [[-3.104, 3.871, -15.604], [-6.287, 2.933, -15.57], [-3.774, 0.912, -15.512], [-9.027, 4.901, -15.412], [-8.553, 7.913, -15.429], [-5.753, 5.93, -15.446], [-0.533, 1.88, -15.377], [-2.556, 6.853, -15.457], [-6.151, 3.545, -12.605], [-9.238, 3.576, -12.602], [-3.086, 3.58, -12.598], [-1.555, 0.897, -12.6], [-4.637, 6.211, -12.593], [-1.565, 6.236, -12.594], [-7.672, 0.91, -12.599], [-4.591, 0.907, -12.59], [-7.695, 6.23, -12.608], [-6.155, 3.562, -10.346], [-3.078, 3.562, -10.342], [-9.231, 3.564, -10.346], [-4.618, 6.227, -10.34], [-4.614, 0.898, -10.339], [-1.541, 6.228, -10.341], [-1.538, 0.9, -10.343], [-7.692, 0.899, -10.344], [-7.693, 6.229, -10.345], [-4.616, 4.449, -9.779], [-1.542, 4.45, -9.779], [-7.691, 4.452, -9.782], [-6.153, 1.786, -9.779], [-9.23, 1.787, -9.781], [-3.077, 1.787, -9.777], [-3.079, 7.116, -9.778], [-9.231, 7.115, -9.78], [-6.155, 7.116, -9.778], [-1.537, 4.447, -7.869], [-4.614, 4.448, -7.868], [-6.153, 1.784, -7.869], [-3.076, 7.112, -7.868], [-9.228, 1.784, -7.87], [-3.076, 1.784, -7.868], [-7.692, 4.449, -7.871], [-9.229, 7.113, -7.869], [-6.153, 7.112, -7.868], [-3.076, 5.335, -7.248], [-1.537, 2.67, -7.248], [-6.153, 5.335, -7.248], [-4.614, 2.671, -7.248], [-7.691, 2.672, -7.249], [-3.076, 0.007, -7.248], [-9.23, 5.336, -7.249], [-6.153, 0.007, -7.248], [-9.23, 0.007, -7.249], [-7.691, 7.997, -5.345], [-7.691, 2.668, -5.346], [-9.23, 5.332, -5.346], [-4.615, 7.996, -5.345], [-4.615, 2.668, -5.345], [-6.153, 5.332, -5.345], [0.0, 0.003, -5.346], [-1.538, 2.668, -5.345], [-3.077, 5.332, -5.346], [-9.23, 7.108, -4.726], [-9.23, 1.779, -4.726], [-1.538, 4.444, -4.726], [-6.153, 7.108, -4.726], [-6.153, 1.779, -4.726], [-7.691, 4.444, -4.726], [-3.076, 7.108, -4.726], [-3.076, 1.779, -4.726], [-4.615, 4.444, -4.726], [-9.23, 7.105, -2.831], [-9.23, 1.776, -2.831], [-1.538, 4.441, -2.831], [-6.153, 7.105, -2.831], [-6.153, 1.776, -2.831], [-7.692, 4.441, -2.831], [-3.077, 7.105, -2.831], [-3.077, 1.776, -2.831], [-4.615, 4.441, -2.831], [-1.538, 6.217, -2.204], [-1.538, 0.888, -2.204], [-3.077, 3.553, -2.204], [-7.692, 6.217, -2.204], [-7.692, 0.888, -2.204], [-9.23, 3.553, -2.204], [-4.615, 6.217, -2.204], [-4.615, 0.888, -2.204], [-6.153, 3.553, -2.204], [-1.538, 6.217, -0.317], [-1.538, 0.888, -0.317], [-3.077, 3.553, -0.317], [-7.692, 6.217, -0.317], [-7.692, 0.888, -0.317], [-9.23, 3.553, -0.317], [-4.615, 6.217, -0.317], [-4.615, 0.888, -0.317], [-6.153, 3.553, -0.317], [-7.692, 7.993, 0.314], [-7.692, 2.664, 0.314], [-9.23, 5.329, 0.314], [-4.615, 7.993, 0.314], [-4.615, 2.664, 0.314], [-6.153, 5.329, 0.314], [0.0, 0.0, 0.314], [-1.538, 2.664, 0.314], [-3.077, 5.329, 0.314], [-7.692, 7.993, 2.206], [-7.692, 2.664, 2.206], [-9.23, 5.329, 2.206], [-4.615, 7.993, 2.206], [-4.615, 2.664, 2.206], [-6.153, 5.329, 2.206], [0.0, 0.0, 2.206], [-1.538, 2.664, 2.206], [-3.077, 5.329, 2.206], [-1.538, 6.217, 2.831], [-1.538, 0.888, 2.831], [-3.077, 3.553, 2.831], [-7.692, 6.217, 2.831], [-7.692, 0.888, 2.831], [-9.23, 3.553, 2.831], [-4.615, 6.217, 2.831], [-4.615, 0.888, 2.831], [-6.153, 3.553, 2.831], [-1.537, 6.214, 4.727], [-1.537, 0.884, 4.727], [-3.075, 3.549, 4.727], [-7.69, 6.214, 4.727], [-7.69, 0.885, 4.726], [-9.228, 3.548, 4.727], [-4.614, 6.213, 4.726], [-4.614, 0.885, 4.727], [-6.152, 3.549, 4.726], [-9.228, 7.102, 5.349], [-9.228, 1.772, 5.35], [-1.537, 4.436, 5.35], [-6.152, 7.101, 5.349], [-6.152, 1.773, 5.349], [-7.69, 4.436, 5.349], [-3.076, 7.101, 5.349], [-3.075, 1.772, 5.35], [-4.614, 4.436, 5.349], [-6.151, 7.097, 7.247], [-3.074, 1.769, 7.248], [-6.151, 1.769, 7.248], [-3.075, 7.097, 7.247], [-7.69, 4.432, 7.246], [-9.228, 7.098, 7.247], [-4.613, 4.433, 7.247], [-1.536, 4.433, 7.248], [-9.228, 1.767, 7.248], [-7.689, 7.986, 7.873], [-4.613, 7.985, 7.875], [-10.767, 7.984, 7.873], [-6.152, 5.32, 7.874], [-9.228, 5.32, 7.872], [-3.075, 5.32, 7.874], [-1.535, 2.656, 7.876], [-7.689, 2.655, 7.874], [-4.612, 2.656, 7.876], [-7.691, 7.98, 9.782], [-4.616, 7.98, 9.784], [-6.156, 5.314, 9.781], [-9.228, 5.313, 9.779], [-3.078, 5.314, 9.783], [-10.768, 7.977, 9.783], [-4.614, 2.65, 9.785], [-1.535, 2.65, 9.787], [-7.69, 2.648, 9.784], [-6.154, 7.088, 10.403], [-3.078, 7.089, 10.401], [-9.228, 7.087, 10.398], [-9.226, 1.759, 10.407], [-7.693, 4.423, 10.404], [-4.618, 4.427, 10.407], [-6.152, 1.761, 10.41], [-1.537, 4.427, 10.406], [-3.075, 1.762, 10.41], [-1.584, 4.413, 13.079], [-3.092, 7.078, 13.075], [-3.047, 1.779, 13.092], [-4.655, 4.393, 13.067], [-6.111, 1.716, 13.087], [-9.228, 7.054, 13.071], [-6.143, 7.084, 13.08], [-7.703, 4.384, 13.088], [-9.211, 1.746, 13.094], [-9.152, 0.103, 15.777], [-4.636, 7.08, 15.796], [-7.854, 6.178, 15.768], [-8.462, 3.146, 15.849], [-5.88, 1.163, 16.025], [-1.94, 5.069, 15.945], [-5.165, 4.114, 15.974], [-2.736, 2.069, 16.039], [-9.51, 4.907, 18.592], [-6.848, 2.851, 18.664], [-3.504, 3.789, 18.719], [-0.892, 1.891, 18.543], [-9.006, 7.878, 18.637], [-6.275, 5.785, 18.588], [-4.202, 0.762, 18.783], [-3.081, 6.844, 18.635]]}}, {"contact_face": "(110)", "contact_strains_percent": [6.5, 0.6], "area_angstrom2": 49.2, "formula": "C54In24Si54", "electron_barrier_eV": 0.8, "hole_barrier_eV": 2.1, "interface_energy_J_per_m2": 1.51, "rough_electron_barrier_at_the_opposite_face_eV": 2.12, "k_mesh": [6, 4, 1], "largest_force_eV_per_angstrom": 0.08, "relaxation_settled": true, "thickest_mixed_layer_angstrom": 0.0, "contact_atoms": 24, "contact_atoms_over_3.6_angstrom_from_the_semiconductors": 12, "structure_from_the_learned_potential": {"lattice_angstrom": [[0.0, 5.329, 0.0], [-9.23, 0.0, 0.0], [-0.069, 1.791, 35.469]], "species": ["In", "In", "In", "In", "In", "In", "C", "C", "C", "C", "C", "C", "Si", "Si", "Si", "Si", "Si", "Si", "C", "C", "C", "C", "C", "C", "Si", "Si", "Si", "Si", "Si", "Si", "C", "C", "C", "C", "C", "C", "Si", "Si", "Si", "Si", "Si", "Si", "C", "C", "C", "C", "C", "C", "Si", "Si", "Si", "Si", "Si", "Si", "C", "C", "C", "C", "C", "C", "Si", "Si", "Si", "Si", "Si", "Si", "C", "C", "C", "C", "C", "C", "Si", "Si", "Si", "Si", "Si", "Si", "C", "C", "C", "C", "C", "C", "Si", "Si", "Si", "Si", "Si", "Si", "C", "C", "C", "C", "C", "C", "Si", "Si", "Si", "Si", "Si", "Si", "C", "C", "C", "C", "C", "C", "Si", "Si", "Si", "Si", "Si", "Si", "In", "In", "In", "In", "In", "In", "In", "In", "In", "In", "In", "In", "In", "In", "In", "In", "In", "In"], "cartesian_positions_angstrom": [[-7.743, 0.878, -12.629], [-3.036, 3.54, -12.636], [-6.172, 3.558, -12.607], [-1.539, 0.883, -12.658], [-4.595, 0.889, -12.608], [-9.241, 3.546, -12.656], [-3.085, 3.552, -10.354], [-7.685, 0.888, -10.351], [-6.152, 3.552, -10.334], [-1.545, 0.89, -10.364], [-4.622, 0.884, -10.337], [0.002, 3.553, -10.363], [-6.154, 1.776, -9.782], [-3.084, 1.776, -9.79], [-4.617, 4.438, -9.781], [-7.692, 4.44, -9.788], [-0.0, 1.774, -9.798], [-1.542, 4.44, -9.798], [-6.156, 1.776, -7.865], [-3.078, 1.775, -7.871], [-4.617, 4.44, -7.863], [-7.693, 4.44, -7.87], [-9.232, 1.777, -7.877], [-1.539, 4.441, -7.877], [-4.616, 2.663, -7.247], [-6.156, -0.0, -7.246], [-3.077, -0.001, -7.251], [-7.694, 2.664, -7.249], [-1.539, 2.665, -7.255], [-9.232, 5.329, -7.255], [-6.155, 5.329, -5.341], [-7.695, 2.664, -5.342], [-3.078, 5.33, -5.344], [-4.616, 2.663, -5.342], [-0.002, 0.0, -5.346], [-1.539, 2.666, -5.346], [-7.693, 4.441, -4.728], [-0.002, 1.776, -4.729], [-4.616, 4.44, -4.728], [-6.155, 1.776, -4.728], [-1.54, 4.442, -4.729], [-3.077, 1.777, -4.729], [-7.692, 4.441, -2.831], [0.0, 1.776, -2.831], [-4.615, 4.441, -2.831], [-6.153, 1.776, -2.831], [-1.538, 4.441, -2.831], [-3.077, 1.776, -2.831], [0.0, 3.553, -2.204], [-1.538, 0.888, -2.204], [-6.153, 3.553, -2.204], [-7.692, 0.888, -2.204], [-3.077, 3.553, -2.204], [-4.615, 0.888, -2.204], [0.0, 3.553, -0.317], [-1.538, 0.888, -0.317], [-6.153, 3.553, -0.317], [-7.692, 0.888, -0.317], [-3.077, 3.553, -0.317], [-4.615, 0.888, -0.317], [-6.153, 5.329, 0.314], [-7.692, 2.664, 0.314], [-3.077, 5.329, 0.314], [-4.615, 2.664, 0.314], [0.0, 0.0, 0.314], [-1.538, 2.664, 0.314], [-6.153, 5.329, 2.206], [-7.692, 2.664, 2.206], [-3.077, 5.329, 2.206], [-4.615, 2.664, 2.206], [0.0, 0.0, 2.206], [-1.538, 2.664, 2.206], [0.0, 3.553, 2.831], [-1.538, 0.888, 2.831], [-6.153, 3.553, 2.831], [-7.692, 0.888, 2.831], [-3.077, 3.553, 2.831], [-4.615, 0.888, 2.831], [-0.001, 3.554, 4.723], [-1.538, 0.889, 4.723], [-6.152, 3.554, 4.723], [-7.691, 0.887, 4.723], [-3.077, 3.553, 4.723], [-4.616, 0.889, 4.723], [-7.692, 4.44, 5.345], [0.001, 1.777, 5.344], [-4.614, 4.442, 5.346], [-6.154, 1.778, 5.345], [-1.539, 4.442, 5.344], [-3.077, 1.776, 5.344], [-4.615, 4.444, 7.243], [-6.154, 1.778, 7.242], [-7.692, 4.443, 7.242], [-3.077, 1.779, 7.241], [-1.539, 4.443, 7.241], [-9.231, 1.778, 7.24], [-4.615, 2.667, 7.867], [-6.154, 5.332, 7.867], [-7.693, 2.667, 7.864], [-3.076, 5.332, 7.865], [-1.539, 2.666, 7.864], [-9.23, 5.331, 7.864], [-4.616, 2.668, 9.775], [-6.156, 5.333, 9.774], [-7.695, 2.667, 9.769], [-3.076, 5.332, 9.769], [-1.54, 2.665, 9.767], [-9.232, 5.329, 9.767], [-4.615, 4.448, 10.396], [-6.157, 1.783, 10.396], [-9.233, 1.775, 10.396], [-1.538, 4.44, 10.396], [-7.696, 4.443, 10.4], [-3.075, 1.779, 10.4], [-9.202, 1.821, 13.092], [-4.591, 4.387, 13.093], [-1.531, 4.481, 13.096], [-6.137, 1.726, 13.095], [-3.084, 1.765, 13.11], [-7.646, 4.433, 13.11], [-8.948, 0.134, 15.716], [-6.523, 2.884, 15.814], [-4.272, 0.224, 15.815], [-1.824, 2.781, 15.725], [-2.009, 0.05, 17.844], [-8.77, 2.749, 17.866], [-6.599, 0.174, 17.866], [-4.206, 2.839, 17.864], [-4.353, 0.218, 20.056], [-1.897, 2.703, 19.836], [-8.898, 0.073, 19.849], [-6.44, 2.892, 20.101]]}, "structure_relaxed_in_r2scan": {"lattice_angstrom": [[0.0, 5.329, 0.0], [-9.23, 0.0, 0.0], [-0.043, 1.219, 35.195]], "species": ["In", "In", "In", "In", "In", "In", "C", "C", "C", "C", "C", "C", "Si", "Si", "Si", "Si", "Si", "Si", "C", "C", "C", "C", "C", "C", "Si", "Si", "Si", "Si", "Si", "Si", "C", "C", "C", "C", "C", "C", "Si", "Si", "Si", "Si", "Si", "Si", "C", "C", "C", "C", "C", "C", "Si", "Si", "Si", "Si", "Si", "Si", "C", "C", "C", "C", "C", "C", "Si", "Si", "Si", "Si", "Si", "Si", "C", "C", "C", "C", "C", "C", "Si", "Si", "Si", "Si", "Si", "Si", "C", "C", "C", "C", "C", "C", "Si", "Si", "Si", "Si", "Si", "Si", "C", "C", "C", "C", "C", "C", "Si", "Si", "Si", "Si", "Si", "Si", "C", "C", "C", "C", "C", "C", "Si", "Si", "Si", "Si", "Si", "Si", "In", "In", "In", "In", "In", "In", "In", "In", "In", "In", "In", "In", "In", "In", "In", "In", "In", "In"], "cartesian_positions_angstrom": [[-7.744, 0.854, -12.608], [-3.025, 3.515, -12.607], [-6.174, 3.594, -12.596], [-1.52, 0.824, -12.599], [-4.595, 0.925, -12.595], [-9.254, 3.487, -12.6], [-3.08, 3.54, -10.348], [-7.69, 0.875, -10.349], [-6.152, 3.539, -10.341], [-1.542, 0.879, -10.348], [-4.619, 0.874, -10.341], [0.002, 3.543, -10.348], [-6.155, 1.765, -9.778], [-3.082, 1.766, -9.776], [-4.616, 4.429, -9.777], [-7.688, 4.431, -9.776], [0.003, 1.764, -9.779], [-1.542, 4.428, -9.779], [-6.154, 1.767, -7.87], [-3.077, 1.768, -7.871], [-4.615, 4.431, -7.87], [-7.692, 4.432, -7.871], [-9.231, 1.769, -7.873], [-1.538, 4.433, -7.873], [-4.616, 2.656, -7.246], [-6.153, -0.008, -7.246], [-3.078, -0.008, -7.246], [-7.691, 2.657, -7.247], [-1.539, 2.657, -7.247], [-9.23, 5.322, -7.247], [-6.154, 5.324, -5.345], [-7.692, 2.66, -5.346], [-3.076, 5.325, -5.345], [-4.616, 2.66, -5.345], [-0.001, -0.003, -5.346], [-1.539, 2.661, -5.346], [-7.692, 4.437, -4.725], [-0.0, 1.773, -4.725], [-4.615, 4.437, -4.725], [-6.154, 1.772, -4.725], [-1.538, 4.438, -4.725], [-3.077, 1.773, -4.725], [-7.692, 4.441, -2.831], [0.0, 1.776, -2.831], [-4.615, 4.441, -2.831], [-6.153, 1.776, -2.831], [-1.538, 4.441, -2.831], [-3.077, 1.776, -2.831], [0.0, 3.553, -2.204], [-1.538, 0.888, -2.204], [-6.153, 3.553, -2.204], [-7.692, 0.888, -2.204], [-3.077, 3.553, -2.204], [-4.615, 0.888, -2.204], [0.0, 3.553, -0.317], [-1.538, 0.888, -0.317], [-6.153, 3.553, -0.317], [-7.692, 0.888, -0.317], [-3.077, 3.553, -0.317], [-4.615, 0.888, -0.317], [-6.153, 5.329, 0.314], [-7.692, 2.664, 0.314], [-3.077, 5.329, 0.314], [-4.615, 2.664, 0.314], [0.0, 0.0, 0.314], [-1.538, 2.664, 0.314], [-6.153, 5.329, 2.206], [-7.692, 2.664, 2.206], [-3.077, 5.329, 2.206], [-4.615, 2.664, 2.206], [0.0, 0.0, 2.206], [-1.538, 2.664, 2.206], [0.0, 3.553, 2.831], [-1.538, 0.888, 2.831], [-6.153, 3.553, 2.831], [-7.692, 0.888, 2.831], [-3.077, 3.553, 2.831], [-4.615, 0.888, 2.831], [0.001, 3.556, 4.728], [-1.538, 0.892, 4.728], [-6.153, 3.556, 4.728], [-7.691, 0.892, 4.728], [-3.076, 3.556, 4.728], [-4.614, 0.892, 4.728], [-7.69, 4.445, 5.348], [0.001, 1.781, 5.349], [-4.615, 4.445, 5.348], [-6.152, 1.78, 5.349], [-1.538, 4.445, 5.348], [-3.076, 1.781, 5.348], [-4.614, 4.449, 7.249], [-6.152, 1.784, 7.249], [-7.69, 4.449, 7.248], [-3.076, 1.784, 7.248], [-1.538, 4.449, 7.248], [-9.228, 1.784, 7.248], [-4.614, 2.674, 7.874], [-6.152, 5.338, 7.874], [-7.69, 2.673, 7.874], [-3.076, 5.338, 7.874], [-1.537, 2.673, 7.872], [-9.229, 5.337, 7.872], [-4.614, 2.679, 9.79], [-6.152, 5.343, 9.79], [-7.691, 2.678, 9.786], [-3.075, 5.342, 9.786], [-1.537, 2.677, 9.782], [-9.228, 5.341, 9.782], [-4.612, 4.457, 10.406], [-6.154, 1.793, 10.405], [-9.231, 1.787, 10.404], [-1.535, 4.451, 10.405], [-7.693, 4.454, 10.409], [-3.072, 1.79, 10.407], [-9.223, 1.843, 13.086], [-4.615, 4.417, 13.098], [-1.54, 4.505, 13.087], [-6.148, 1.751, 13.097], [-3.095, 1.801, 13.087], [-7.668, 4.466, 13.091], [-9.001, 0.095, 15.65], [-6.564, 2.949, 15.76], [-4.224, 0.301, 15.758], [-1.779, 2.744, 15.653], [-2.028, 0.006, 17.844], [-8.755, 2.712, 17.87], [-6.561, 0.152, 17.808], [-4.244, 2.821, 17.816], [-4.361, 0.221, 20.021], [-1.936, 2.692, 19.774], [-8.872, 0.072, 19.789], [-6.438, 2.892, 20.038]]}}, {"contact_face": "(101)", "contact_strains_percent": [3.2, -6.1], "area_angstrom2": 65.6, "formula": "C72In37Si72", "electron_barrier_eV": 0.93, "hole_barrier_eV": 1.97, "interface_energy_J_per_m2": 1.5, "rough_electron_barrier_at_the_opposite_face_eV": 2.18, "k_mesh": [4, 4, 1], "largest_force_eV_per_angstrom": 0.08, "relaxation_settled": true, "thickest_mixed_layer_angstrom": 0.0, "contact_atoms": 37, "contact_atoms_over_3.6_angstrom_from_the_semiconductors": 21, "structure_from_the_learned_potential": {"lattice_angstrom": [[-6.153, 0.0, 0.0], [3.077, -10.658, 0.0], [-4.225, 4.08, 37.246]], "species": ["In", "In", "In", "In", "In", "In", "In", "In", "In", "In", "In", "In", "In", "In", "In", "C", "C", "C", "C", "C", "C", "C", "C", "Si", "Si", "Si", "Si", "Si", "Si", "Si", "Si", "C", "C", "C", "C", "C", "C", "C", "C", "Si", "Si", "Si", "Si", "Si", "Si", "Si", "Si", "C", "C", "C", "C", "C", "C", "C", "C", "Si", "Si", "Si", "Si", "Si", "Si", "Si", "Si", "C", "C", "C", "C", "C", "C", "C", "C", "Si", "Si", "Si", "Si", "Si", "Si", "Si", "Si", "C", "C", "C", "C", "C", "C", "C", "C", "Si", "Si", "Si", "Si", "Si", "Si", "Si", "Si", "C", "C", "C", "C", "C", "C", "C", "C", "Si", "Si", "Si", "Si", "Si", "Si", "Si", "Si", "C", "C", "C", "C", "C", "C", "C", "C", "Si", "Si", "Si", "Si", "Si", "Si", "Si", "Si", "C", "C", "C", "C", "C", "C", "C", "C", "Si", "Si", "Si", "Si", "Si", "Si", "Si", "Si", "C", "C", "C", "C", "C", "C", "C", "C", "Si", "Si", "Si", "Si", "Si", "Si", "Si", "Si", "In", "In", "In", "In", "In", "In", "In", "In", "In", "In", "In", "In", "In", "In", "In", "In", "In", "In", "In", "In", "In", "In"], "cartesian_positions_angstrom": [[-3.316, -1.844, -15.695], [-0.266, -6.437, -15.751], [-3.327, -7.925, -15.697], [-3.38, -4.88, -15.643], [-0.309, -9.473, -15.626], [-0.278, -0.319, -15.628], [-0.284, -3.405, -15.584], [-3.068, -7.126, -12.644], [0.006, -7.093, -12.645], [-0.003, -1.775, -12.639], [-3.081, -1.783, -12.63], [1.529, -9.771, -12.635], [-1.549, -4.45, -12.631], [-1.536, -9.776, -12.624], [-4.612, -4.448, -12.629], [-3.08, -7.107, -10.355], [-0.002, -7.105, -10.354], [-3.08, -1.777, -10.35], [-0.004, -1.777, -10.349], [-1.539, -9.771, -10.342], [-4.615, -4.441, -10.346], [1.537, -9.77, -10.344], [-1.54, -4.442, -10.345], [-1.541, -6.22, -9.792], [1.536, -6.219, -9.792], [-3.078, -8.882, -9.789], [-0.002, -8.881, -9.789], [-4.618, -0.89, -9.788], [-0.002, -3.554, -9.789], [-1.541, -0.888, -9.79], [-3.078, -3.554, -9.788], [1.537, -6.218, -7.87], [-1.54, -6.218, -7.87], [-3.078, -8.882, -7.868], [-3.078, -3.553, -7.868], [-0.001, -8.882, -7.868], [-0.001, -3.553, -7.868], [-4.617, -0.889, -7.868], [-1.54, -0.889, -7.869], [-3.078, -10.659, -7.249], [-1.54, -7.994, -7.249], [-3.078, -5.33, -7.249], [-0.002, -5.33, -7.25], [1.537, -7.994, -7.248], [-0.002, -10.659, -7.249], [-4.616, -2.665, -7.248], [-1.54, -2.665, -7.248], [-1.54, -7.994, -5.342], [-3.078, -5.329, -5.342], [-4.616, -2.664, -5.342], [1.537, -7.994, -5.342], [-0.001, -5.329, -5.343], [-1.54, -2.664, -5.342], [-3.078, -0.0, -5.343], [-0.001, -0.0, -5.343], [-3.077, -8.882, -4.728], [1.537, -6.218, -4.728], [-0.001, -3.553, -4.728], [-0.001, -8.882, -4.728], [-1.539, -6.218, -4.728], [-3.078, -3.552, -4.728], [-4.616, -0.888, -4.728], [-1.539, -0.888, -4.728], [-3.077, -8.882, -2.831], [1.538, -6.217, -2.831], [0.0, -3.553, -2.831], [0.0, -8.882, -2.831], [-1.538, -6.217, -2.831], [-3.077, -3.553, -2.831], [-4.615, -0.888, -2.831], [-1.538, -0.888, -2.831], [1.538, -9.77, -2.204], [0.0, -7.105, -2.204], [-1.538, -4.441, -2.204], [-1.538, -9.77, -2.204], [-3.077, -7.105, -2.204], [-4.615, -4.441, -2.204], [0.0, -1.776, -2.204], [-3.077, -1.776, -2.204], [1.538, -9.77, -0.317], [0.0, -7.105, -0.317], [-1.538, -4.441, -0.317], [-1.538, -9.77, -0.317], [-3.077, -7.105, -0.317], [-4.615, -4.441, -0.317], [0.0, -1.776, -0.317], [-3.077, -1.776, -0.317], [-1.538, -7.993, 0.314], [-3.077, -5.329, 0.314], [-4.615, -2.664, 0.314], [1.538, -7.993, 0.314], [0.0, -5.329, 0.314], [-1.538, -2.664, 0.314], [-3.077, 0.0, 0.314], [0.0, 0.0, 0.314], [-1.538, -7.993, 2.206], [-3.077, -5.329, 2.206], [-4.615, -2.664, 2.206], [1.538, -7.993, 2.206], [0.0, -5.329, 2.206], [-1.538, -2.664, 2.206], [-3.077, 0.0, 2.206], [0.0, 0.0, 2.206], [1.538, -9.77, 2.831], [0.0, -7.105, 2.831], [-1.538, -4.441, 2.831], [-1.538, -9.77, 2.831], [-3.077, -7.105, 2.831], [-4.615, -4.441, 2.831], [0.0, -1.776, 2.831], [-3.077, -1.776, 2.831], [1.538, -9.769, 4.724], [-0.0, -7.104, 4.724], [-1.538, -4.441, 4.723], [-1.538, -9.77, 4.723], [-3.077, -7.105, 4.724], [-4.615, -4.439, 4.724], [-0.001, -1.776, 4.724], [-3.076, -1.776, 4.724], [-3.076, -8.881, 5.346], [1.538, -6.216, 5.346], [-0.001, -3.552, 5.346], [-0.001, -8.881, 5.346], [-1.539, -6.217, 5.348], [-3.076, -3.553, 5.346], [-4.615, -0.888, 5.346], [-1.539, -0.887, 5.346], [-4.616, -0.886, 7.24], [0.0, -8.88, 7.241], [-1.539, -0.887, 7.242], [-1.539, -6.216, 7.243], [-3.077, -3.552, 7.242], [0.0, -3.551, 7.241], [-3.077, -8.88, 7.241], [1.538, -6.215, 7.24], [-4.615, -2.662, 7.864], [-6.154, 0.001, 7.866], [-3.077, 0.001, 7.865], [1.538, -7.991, 7.866], [-1.539, -7.992, 7.865], [-1.538, -2.664, 7.865], [-0.0, -5.328, 7.867], [-3.078, -5.328, 7.867], [-4.617, -2.661, 9.763], [1.537, -7.991, 9.767], [-6.155, 0.001, 9.768], [-3.079, 0.0, 9.766], [-0.003, -5.329, 9.768], [-1.54, -7.991, 9.766], [-1.539, -2.663, 9.768], [-3.079, -5.329, 9.768], [-3.078, -8.879, 10.393], [0.001, -3.552, 10.393], [-0.001, -8.88, 10.392], [-3.08, -3.551, 10.392], [-1.541, -0.885, 10.395], [1.536, -6.214, 10.403], [-1.541, -6.215, 10.402], [-4.617, -0.886, 10.401], [-3.051, -8.879, 13.097], [0.03, -3.566, 13.098], [-4.598, -0.891, 13.094], [-1.508, -6.186, 13.111], [1.567, -6.256, 13.115], [0.01, -8.893, 13.096], [-3.071, -3.556, 13.096], [-1.502, -0.894, 13.116], [-1.695, -8.496, 15.882], [-4.785, -3.873, 15.894], [-1.731, -2.427, 15.904], [1.366, -9.948, 15.904], [1.365, -6.909, 16.13], [-1.722, -5.467, 16.105], [-4.759, -0.855, 16.125], [-3.09, -6.959, 18.809], [-0.054, -8.451, 18.864], [-3.107, -9.978, 18.781], [-3.068, -0.847, 18.746], [-0.058, -2.349, 18.751], [-3.14, -3.91, 18.837], [-0.022, -5.383, 18.77]]}, "structure_relaxed_in_r2scan": {"lattice_angstrom": [[-6.153, 0.0, 0.0], [3.077, -10.658, 0.0], [-4.167, 5.4, 36.714]], "species": ["In", "In", "In", "In", "In", "In", "In", "In", "In", "In", "In", "In", "In", "In", "In", "C", "C", "C", "C", "C", "C", "C", "C", "Si", "Si", "Si", "Si", "Si", "Si", "Si", "Si", "C", "C", "C", "C", "C", "C", "C", "C", "Si", "Si", "Si", "Si", "Si", "Si", "Si", "Si", "C", "C", "C", "C", "C", "C", "C", "C", "Si", "Si", "Si", "Si", "Si", "Si", "Si", "Si", "C", "C", "C", "C", "C", "C", "C", "C", "Si", "Si", "Si", "Si", "Si", "Si", "Si", "Si", "C", "C", "C", "C", "C", "C", "C", "C", "Si", "Si", "Si", "Si", "Si", "Si", "Si", "Si", "C", "C", "C", "C", "C", "C", "C", "C", "Si", "Si", "Si", "Si", "Si", "Si", "Si", "Si", "C", "C", "C", "C", "C", "C", "C", "C", "Si", "Si", "Si", "Si", "Si", "Si", "Si", "Si", "C", "C", "C", "C", "C", "C", "C", "C", "Si", "Si", "Si", "Si", "Si", "Si", "Si", "Si", "C", "C", "C", "C", "C", "C", "C", "C", "Si", "Si", "Si", "Si", "Si", "Si", "Si", "Si", "In", "In", "In", "In", "In", "In", "In", "In", "In", "In", "In", "In", "In", "In", "In", "In", "In", "In", "In", "In", "In", "In"], "cartesian_positions_angstrom": [[-3.39, -1.852, -15.607], [-0.444, -6.499, -15.618], [-3.447, -7.954, -15.563], [-3.312, -4.864, -15.302], [-0.23, -9.482, -15.246], [-0.4, -0.338, -15.32], [-0.226, -3.462, -15.281], [-3.085, -7.139, -12.596], [-0.018, -7.056, -12.61], [0.007, -1.775, -12.586], [-3.088, -1.783, -12.595], [1.517, -9.75, -12.588], [-1.569, -4.425, -12.59], [-1.578, -9.755, -12.591], [-4.639, -4.447, -12.595], [-3.082, -7.096, -10.346], [-0.004, -7.1, -10.352], [-3.08, -1.77, -10.344], [-0.004, -1.769, -10.344], [-1.539, -9.764, -10.345], [-4.616, -4.434, -10.346], [1.537, -9.764, -10.342], [-1.541, -4.436, -10.343], [-1.542, -6.211, -9.778], [1.534, -6.211, -9.779], [-3.076, -8.872, -9.775], [-0.003, -8.872, -9.778], [-4.614, -0.88, -9.776], [-0.002, -3.547, -9.776], [-1.544, -0.882, -9.776], [-3.078, -3.544, -9.775], [1.535, -6.213, -7.87], [-1.54, -6.214, -7.869], [-3.078, -8.877, -7.868], [-3.078, -3.548, -7.867], [-0.001, -8.877, -7.869], [-0.001, -3.547, -7.869], [-4.617, -0.885, -7.868], [-1.539, -0.884, -7.868], [-3.078, -10.653, -7.246], [-1.539, -7.988, -7.246], [-3.078, -5.324, -7.248], [-0.002, -5.323, -7.247], [1.537, -7.988, -7.247], [-0.002, -10.652, -7.247], [-4.616, -2.66, -7.245], [-1.54, -2.659, -7.245], [-1.539, -7.988, -5.344], [-3.077, -5.324, -5.345], [-4.615, -2.659, -5.343], [1.538, -7.988, -5.345], [-0.001, -5.324, -5.345], [-1.539, -2.659, -5.344], [-3.077, 0.006, -5.345], [-0.001, 0.006, -5.344], [-3.077, -8.878, -4.725], [1.538, -6.213, -4.725], [-0.0, -3.549, -4.725], [-0.0, -8.878, -4.725], [-1.539, -6.213, -4.726], [-3.077, -3.55, -4.725], [-4.615, -0.884, -4.725], [-1.539, -0.884, -4.725], [-3.077, -8.882, -2.831], [1.538, -6.217, -2.831], [0.0, -3.553, -2.831], [0.0, -8.882, -2.831], [-1.538, -6.217, -2.831], [-3.077, -3.553, -2.831], [-4.615, -0.888, -2.831], [-1.538, -0.888, -2.831], [1.538, -9.77, -2.204], [0.0, -7.105, -2.204], [-1.538, -4.441, -2.204], [-1.538, -9.77, -2.204], [-3.077, -7.105, -2.204], [-4.615, -4.441, -2.204], [0.0, -1.776, -2.204], [-3.077, -1.776, -2.204], [1.538, -9.77, -0.317], [0.0, -7.105, -0.317], [-1.538, -4.441, -0.317], [-1.538, -9.77, -0.317], [-3.077, -7.105, -0.317], [-4.615, -4.441, -0.317], [0.0, -1.776, -0.317], [-3.077, -1.776, -0.317], [-1.538, -7.993, 0.314], [-3.077, -5.329, 0.314], [-4.615, -2.664, 0.314], [1.538, -7.993, 0.314], [0.0, -5.329, 0.314], [-1.538, -2.664, 0.314], [-3.077, 0.0, 0.314], [0.0, 0.0, 0.314], [-1.538, -7.993, 2.206], [-3.077, -5.329, 2.206], [-4.615, -2.664, 2.206], [1.538, -7.993, 2.206], [0.0, -5.329, 2.206], [-1.538, -2.664, 2.206], [-3.077, 0.0, 2.206], [0.0, 0.0, 2.206], [1.538, -9.77, 2.831], [0.0, -7.105, 2.831], [-1.538, -4.441, 2.831], [-1.538, -9.77, 2.831], [-3.077, -7.105, 2.831], [-4.615, -4.441, 2.831], [0.0, -1.776, 2.831], [-3.077, -1.776, 2.831], [1.536, -9.77, 4.726], [-0.002, -7.105, 4.726], [-1.541, -4.441, 4.726], [-1.54, -9.77, 4.725], [-3.079, -7.105, 4.726], [-4.617, -4.441, 4.726], [-0.002, -1.776, 4.726], [-3.079, -1.777, 4.726], [-3.08, -8.881, 5.348], [1.536, -6.216, 5.348], [-0.002, -3.552, 5.348], [-0.003, -8.881, 5.348], [-1.542, -6.216, 5.348], [-3.08, -3.552, 5.348], [-4.618, -0.887, 5.347], [-1.541, -0.888, 5.348], [-4.622, -0.888, 7.244], [-0.006, -8.882, 7.245], [-1.545, -0.889, 7.245], [-1.546, -6.216, 7.245], [-3.084, -3.553, 7.246], [-0.007, -3.553, 7.246], [-3.084, -8.881, 7.245], [1.531, -6.216, 7.246], [-4.622, -2.662, 7.871], [-6.161, 0.001, 7.869], [-3.085, 0.001, 7.871], [1.531, -7.991, 7.871], [-1.545, -7.992, 7.869], [-1.546, -2.664, 7.869], [-0.008, -5.329, 7.872], [-3.085, -5.328, 7.874], [-4.626, -2.656, 9.777], [1.527, -7.986, 9.778], [-6.164, 0.006, 9.777], [-3.088, 0.004, 9.78], [-0.012, -5.326, 9.78], [-1.547, -7.988, 9.775], [-1.549, -2.661, 9.778], [-3.088, -5.324, 9.784], [-3.086, -8.874, 10.393], [-0.009, -3.549, 10.395], [-0.011, -8.876, 10.401], [-3.09, -3.546, 10.402], [-1.548, -0.884, 10.391], [1.526, -6.21, 10.407], [-1.55, -6.216, 10.407], [-4.628, -0.882, 10.409], [-3.094, -8.882, 13.052], [-0.014, -3.558, 13.058], [-4.628, -0.88, 13.08], [-1.56, -6.18, 13.079], [1.521, -6.249, 13.082], [-0.009, -8.884, 13.07], [-3.103, -3.559, 13.072], [-1.538, -0.88, 13.049], [-1.633, -8.515, 15.704], [-4.765, -3.895, 15.702], [-1.673, -2.45, 15.714], [1.513, -9.943, 15.715], [1.528, -6.902, 16.025], [-1.507, -5.477, 16.012], [-4.512, -0.848, 16.053], [-2.794, -6.954, 18.558], [0.1, -8.422, 18.423], [-2.979, -9.998, 18.472], [-2.807, -0.792, 18.638], [0.074, -2.368, 18.321], [-3.104, -3.886, 18.413], [0.133, -5.388, 18.746]]}}], "notes_on_the_results": {"notes": ["the learned potential has this contact's own cell up to 4% from r²SCAN's, so its choice of cells, and the strain energy that the interface energy rests on, are less sure"]}, "run_times": ["structure search with the learned potential PET-MAD, 7 runs (88 to 204 atoms): 331 to 1,542 s each on 16 vCPUs (AMD EPYC, Intel Xeon).", "r²SCAN relaxation in our DFT code, 4 runs (88 to 204 atoms): 97 to 347 s each on 16 vCPUs (AMD EPYC, Intel Xeon).", "r²SCAN single point in our DFT code (88 atoms): 89 s on 16 vCPUs (AMD EPYC).", "r²SCAN single point in our DFT code, 3 runs (132 to 204 atoms): 96 to 246 s each on 16 vCPUs (AMD EPYC, Intel Xeon)."]}